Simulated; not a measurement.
{"formula": "CaZrF6", "space_group": "Cmme", "property": "refractive index and optical absorption", "method": {"name": "r²SCAN by independent particles, moved to HSE06's gap, without excitons, local fields, phonons or spin–orbit coupling", "program": "dft", "known_error": "In our tests on 54 crystals with direct gaps over 1.2 eV, it missed the refractive index measured below the gap by 3% on average, while Abbe numbers were about a quarter too high, and absorption near the edge was often only half the measured."}, "notes": ["The onsets rest on HSE06's gap, which is too narrow in such halides, and leave out excitons, which lower a real edge and so take back part of that error. In our tests on five, that gap lay from 1.5 eV under the measured edge of absorption to 0.3 above it.", "Coordinates of k are in the reciprocal axes of the conventional cell.", "The remaining notes are on the crystal's structure and ground state.", "The gap of a halide in r²SCAN is typically 25 to 35% too narrow, by our tests."], "caution": "The crystal's structure or ground state is in some doubt; see the notes after the results.", "structure": {"cell": {"a": 7.502, "b": 10.551, "c": 5.171}, "sites": [["Ca", "4g", 0, 0.25, 0.4692], ["Zr", "4a", 0.25, 0, 0], ["F", "8m", 0, 0.0845, 0.1594], ["F", "16o", 0.1818, 0.1289, 0.7291]], "relaxed_in": "r²SCAN", "starting_structure": "a calculated one from the Open Quantum Materials Database"}, "values": {"refractive_index_at_long_wavelengths": 1.54, "electronic_permittivity": 2.37, "refractive_index_at_589_nm": 1.55, "refractive_index_at_589_nm_by_polarisation": {"along a": 1.53, "along b": 1.56, "along c": 1.56}, "birefringence_at_long_wavelengths": 0.025, "birefringence_at_589_nm": 0.026, "abbe_number": 83, "onset_of_direct_absorption_at_1_per_μm_eV": 8.8, "onset_above_band_gap_eV": 0.16, "onset_of_direct_absorption_at_10_per_μm_eV": 8.98, "direct_absorption_at_589_nm_per_μm": 0, "efficiency_of_an_ideal_solar_cell_0.5_μm_thick_by_direct_absorption_percent": 0.0}, "ground_state": {"method": "r²SCAN", "program": "dft", "energy_above_hull_meV_per_atom": 18, "magnetic_order": "none"}, "notes_on_the_results": {"notes": ["Every transition is moved up by 1.54 eV, which makes the least direct gap 8.64 eV, as in HSE06. That is also its band gap.", "The transition across r²SCAN's least direct gap, at the zone-boundary point k = (0, 1, 0), is forbidden or nearly so: its Kane energy 2|p|²/m is under 0.01 eV. The first transition at that point whose mean Kane energy is 1 eV or more lies 0.73 eV higher.", "Some polarisation reaches 1 per μm at 8.75 eV, and at 8.96 eV all of them do, a spread of 0.22 eV. By axis, it is first reached at 8.96 eV along a, 8.75 eV along b and 8.79 eV along c.", "Up to 16 eV, the mean ε₂, smoothed, has peaks of 2.3 at 9.9 eV, 4.2 at 12.5 eV and 3.0 at 13.5 eV.", "The remaining notes are on the crystal's structure and ground state.", "The crystal lies 18 meV per atom above another structure of this formula, one from our own calculations in space group P2_1/m."]}, "run_times": {"this_property": ["HSE06 single point with band energies (16 atoms, 36 k-points, bands at 5 k-points): 18 s on 16 vCPUs (AMD EPYC).", "r²SCAN single point with independent-particle optics, 2 runs (16 atoms, 90 k-points): 14 s (1 k-point for the optics, 55 empty bands) and 3.7 min (72 empty bands) on 4 vCPUs (AMD EPYC).", "Together these used 20 vCPU-minutes."]}}